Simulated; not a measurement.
{"formula": "Ru2Ir", "space_group": "Pnma", "property": "relaxed structure and formation energy", "method": {"name": "r²SCAN", "program": "dft", "known_error": "On alloys and other crystals with few anions or none in our tests, it missed measured formation enthalpies by 0.05 eV per atom and volumes by 1.5% on average. Its competing phases and elements may have used any of our builds. Put on one zero, their energies agreed within 0.13 meV per atom in nine of ten, but about one magnetic run in fifty ended in another state."}, "notes": ["A learned potential took the relaxation's first steps, and DFT finished it. No distortion of lower symmetry was looked for, except any that an order of spins or orbitals brings, so the crystal may be unstable against one.", "The values with spin–orbit coupling rest on a further run, with no atom moved. All the others leave it out.", "The hull is built from a list of measured and predicted phases of these elements, in the same method. Most of those were relaxed by a learned potential and then loosely by DFT, which in a few left the potential's cell as it was.", "In our tests the cohesive energies of 22 transition metals missed by 0.4 eV per atom on average, and a compound carries its elements' errors in proportion.", "The states at the Fermi level are averaged over about 0.1 eV.", "A label such as Ru1 counts that element's sites, in the structure's order.", "The formation energy is relative to hcp Ru and fcc Ir."], "values": {"formation_energy_eV_per_atom": -0.057, "energy_above_hull_meV_per_atom": 0, "cohesive_energy_eV_per_atom": 6.63, "band_gap_eV": 0.0, "states_at_fermi_level_per_eV_per_atom": 0.75, "unenhanced_sommerfeld_coefficient_mJ_per_K2_per_mol_of_atoms": 1.77, "density_g_per_cm3": 15.91, "volume_Å3_per_atom": 13.72, "magnetic_order": "none", "formation_energy_with_spin_orbit_eV_per_atom": -0.062, "band_gap_with_spin_orbit_eV": 0.0, "states_at_fermi_level_with_spin_orbit_per_eV_per_atom": 0.76, "dimensions_of_bonding": 3, "is_polar": false, "nearest_neighbours_Å": {"Ru–Ru": 2.65, "Ru–Ir": 2.66}, "neighbours": {"Ru1": "7 Ru at 2.65 to 2.72 Å and 5 Ir (2 at 2.66, 1 at 2.71 and 2 at 2.72 Å) [anticuboctahedron]", "Ru2": "7 Ru (2 at 2.66, 1 at 2.71 and 4 at 2.72 Å) and 5 Ir (4 at 2.66 and 1 at 2.71 Å) [anticuboctahedron]", "Ir": "10 Ru (6 at 2.66, 2 at 2.71 and 2 at 2.72 Å) and 2 Ir at 2.72 Å [anticuboctahedron]"}, "lowest_mixture_of_other_formulas": [{"formula": "Ru3Ir", "space_group": "P6_3/mmc", "share_of_atoms": 0.667, "formation_energy_eV_per_atom": -0.058, "structure_is_from": "the Materials Project"}, {"formula": "RuIr", "space_group": "Pmma", "share_of_atoms": 0.333, "formation_energy_eV_per_atom": -0.052, "structure_is_from": "our own calculations"}], "energy_above_that_mixture_meV_per_atom": 0}, "structure": {"cell": {"a": 4.704, "b": 4.294, "c": 8.149}, "sites": [["Ru", "4c", 0.166, 0.25, 0.0002], ["Ru", "4c", 0.1676, 0.25, 0.3337], ["Ir", "4c", 0.167, 0.25, 0.666]], "relaxed_in": "r²SCAN", "before_relaxation": {"source": "a calculated one from the Alexandria database", "space_group": "Pnma", "cell": {"a": 4.75, "b": 4.326, "c": 8.226}, "sites": [["Ru", "4c", 0.1664, 0.25, 0.0005], ["Ru", "4c", 0.167, 0.25, 0.3332], ["Ir", "4c", 0.1667, 0.25, 0.6661]]}}, "notes_on_the_results": {"notes": ["Another structure of this formula, one from Alexandria in space group Cmcm, lies 1 meV per atom below the crystal, which counts as a tie, and has nearly the same volume.", "No lower state came from starting with parallel or opposed spins."]}, "run_times": {"relaxation_and_ground_state": ["The learned potential PET-MAD, first guess at the structure, which DFT may not use (12 atoms): 11 s on 4 vCPUs (AMD EPYC).", "r²SCAN single point, 15 runs (12 atoms): from 7 s (192 k-points, light settings) to 63 s (192 k-points, spin-polarised, light settings) on 4 vCPUs, summing to 7.4 min.", "r²SCAN single point, 3 runs (12 atoms, 192 k-points, spin-polarised, light settings): 10 to 16 s each on 16 vCPUs, summing to 40 s.", "r²SCAN relaxation (12 atoms, 252 k-points, 6 steps): 11 s on 16 vCPUs (Intel Xeon).", "r²SCAN single point with band energies (12 atoms, 280 k-points, bands at 254 k-points): 26 s on 16 vCPUs (Intel Xeon).", "r²SCAN single point with density of states (12 atoms, 108 k-points, 864-point k-mesh for the density of states): 14 s on 16 vCPUs (Intel Xeon).", "r²SCAN+SOC single point with density of states (12 atoms, 108 k-points, 864-point k-mesh for the density of states): 37 s on 16 vCPUs (Intel Xeon).", "Together these used 65 vCPU-minutes."]}}